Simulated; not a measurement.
{"material": "P4/nmm BiOCl(001) on Fm-3m Ni(100)", "what": "A dielectric film's permittivity, and the inverse capacitance of its ideal interface, calculated in r²SCAN+rVV10", "check_against_measurements": "The interface capacitance from this method failed its check against measurements, so it is only an ideal, abrupt interface's and shouldn't be taken for a real device's. On six measured capacitors it did worse than guessing, being about 60 m²/F too low for two of amorphous Al₂O₃, for which sapphire stood in, and from 7 too low to 9 too high for the others. The permittivities were far better than guessing, but also missed the bars that were set beforehand: the static one through a few crystals with soft modes, and the electronic one narrowly.", "cell": {"method": "Both lattices are from r²SCAN+rVV10 in VASP, and the electrode is strained to fit the film. This is the pair's smallest fit, whose faces needn't be those that would grow. The learned potential PET-MAD, with D3's dispersion, relaxed 32 placings and chose the endings and how the two lie. The potential has no spin, so it held the electrode rigid, with stand-ins for any Fe or Co. r²SCAN+rVV10 in our DFT code then relaxed the stack to 0.01 eV/Å, within any symmetry that it nearly had, and with the electrode's last 3 Å held where that potential left it. In DFT the electrode started as a ferromagnet. It wasn't searched for unstable modes, and nothing tests whether the two would react.", "film": {"bulk_lattice_lengths_A": [3.893, 3.893, 7.352], "atoms": 60, "thickness_between_outer_atoms_A": 34.7, "plane_at_the_interface_before_relaxing": "2 Cl"}, "electrode": {"bulk_lattice_lengths_A": [3.469, 3.469, 3.469], "atoms": 30, "thickness_between_outer_atoms_A": 8.6, "plane_at_the_interface_before_relaxing": "5 Ni", "strain_in_the_plane": "+0.4% and +0.4%"}, "shortest_distance_across": "2.40 Å, from the electrode's Ni to the film's Cl"}, "with_frozen_ions": {"method": "r²SCAN+rVV10, with electrons and then holes drawn in by a charged sheet over the film. The ions are frozen.", "program": "our DFT code", "no_value": "The gate changed the filling of the film's own levels by more than our limit, which is 2% of the added carriers, with both electrons and holes. That says nothing of a real stack's leakage, since this functional's gaps are too narrow and the levels may belong to the film's cut faces."}, "bulk_crystal": {"method": "The dielectric response of the film's bulk crystal in r²SCAN+rVV10, along the film's normal, at 0 K and in a fixed cell", "program": "our DFT code", "known_error": "Against measurements, the electronic value was 5% too high on average (41 crystals). The static one was a median of 5% off (43), but up to 60% too high where a mode is soft, and over three times too high in rutile.", "pressure_at_this_lattice_GPa": -0.1, "static_permittivity": 11.8, "electronic_permittivity": 4.77}, "structure": {"about": "As relaxed above. The first 60 atoms are the film's.", "cell_in_the_plane_A": [[3.893, 3.893], [-3.893, 3.893]], "symbols": "Cl Bi O O Bi Cl Cl Bi O O Bi Cl Cl Bi O O Bi Cl Cl Bi O O Bi Cl Cl Bi O O Bi Cl Cl Bi O O Bi Cl Cl Bi O O Bi Cl Cl Bi O O Bi Cl Cl Bi O O Bi Cl Cl Bi O O Bi Cl Ni Ni Ni Ni Ni Ni Ni Ni Ni Ni Ni Ni Ni Ni Ni Ni Ni Ni Ni Ni Ni Ni Ni Ni Ni Ni Ni Ni Ni Ni", "positions_A": "-1.95 3.90 51.36; 0.00 1.95 50.00; 0.00 0.00 48.74; 1.94 1.95 48.74; -1.95 3.90 47.49; 0.00 1.95 46.16; -1.95 3.90 43.96; 0.00 1.95 42.63; 0.00 0.00 41.38; 1.94 1.95 41.38; -1.95 3.90 40.13; 0.00 1.95 38.79; -1.95 3.90 36.59; 0.00 1.95 35.27; 0.00 0.00 34.02; 1.94 1.95 34.02; -1.95 3.90 32.77; 0.00 1.95 31.42; -1.95 3.90 29.22; 0.00 1.95 27.91; 0.00 0.00 26.65; 1.94 1.95 26.65; -1.95 3.90 25.41; 0.00 1.95 24.05; -1.95 3.90 21.85; 0.00 1.95 20.55; 0.00 0.00 19.27; -1.95 5.84 19.27; -1.95 3.90 18.06; 0.00 1.95 16.68; 1.94 3.90 51.36; 0.00 5.84 50.00; 0.00 3.90 48.74; -1.95 1.95 48.74; 1.94 3.90 47.49; 0.00 5.84 46.16; 1.94 3.90 43.96; 0.00 5.84 42.63; 0.00 3.90 41.38; -1.95 1.95 41.38; 1.94 3.90 40.13; 0.00 5.84 38.79; 1.94 3.90 36.59; 0.00 5.84 35.27; 0.00 3.90 34.02; -1.95 1.95 34.02; 1.94 3.90 32.77; 0.00 5.84 31.42; 1.94 3.90 29.22; 0.00 5.84 27.91; 0.00 3.90 26.65; -1.95 1.95 26.65; 1.94 3.90 25.41; 0.00 5.84 24.05; 1.94 3.90 21.84; 0.00 5.84 20.55; 0.00 3.90 19.27; 1.95 5.84 19.27; 1.94 3.90 18.03; 0.00 5.84 16.68; -1.95 3.90 6.00; 1.17 1.56 7.73; -1.95 3.90 9.46; 1.16 1.55 11.19; -1.95 3.90 12.94; 1.20 1.56 14.63; 0.39 3.12 6.00; -0.39 4.67 7.73; 0.39 3.12 9.46; -0.40 4.68 11.19; 0.38 3.13 12.92; -0.39 4.64 14.63; 1.17 5.45 6.00; 0.39 7.01 7.73; 1.16 5.45 9.46; 0.39 7.00 11.19; 1.18 5.46 12.92; 0.39 7.04 14.63; -0.39 0.78 6.00; -1.17 2.34 7.73; -0.39 0.78 9.46; -1.16 2.34 11.19; -0.38 0.77 12.92; -1.20 2.34 14.63; -1.17 6.23 6.00; 1.94 3.90 7.73; -1.17 6.23 9.46; 1.94 3.90 11.18; -1.18 6.22 12.92; 1.94 3.90 14.53"}, "run_times": ["structure search with the learned potential PET-MAD and D3 (90 atoms): 124 s on 16 vCPUs (Intel Xeon).", "r²SCAN+rVV10 relaxation of the stack in our DFT code (90 atoms): 376 s on 16 vCPUs (AMD EPYC).", "r²SCAN+rVV10 gating of the stack with frozen ions in our DFT code, 2 runs (90 atoms): 719 to 720 s each on 16 vCPUs (AMD EPYC).", "r²SCAN+rVV10 dielectric response of the bulk crystal in our DFT code (6 atoms): 39 s on 16 vCPUs (AMD EPYC)."]}